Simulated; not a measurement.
{"step": "Hf(CH3O)* + H* → Hf* + CH3OH*", "face": "HfSi(210)", "about": "Part of a network of reactions for the thermal atomic layer deposition of HfSi on itself. The slab was cut from the crystal at rev-vdW-DF2's lattice (a = 6.878, b = 3.778, c = 5.234 Å), and is 6.0 Å thick, with its lowest 42% of atoms held and Si outermost. In rev-vdW-DF2 it had the lowest surface energy of 39 endings of 9 low-index faces that aren't polar, each in its smallest cell, at chemical potentials midway between those of the film's equilibria with its two neighbouring solids. In rev-vdW-DF2's tests of this slab with Cl, CO and an adatom, a finer k-mesh than the energies' moved an energy of adsorption by up to 0.004 eV (0.2%), a wider cell (where the site was the same) by 0.009 eV (0.5%), and more held layers by 0.07 eV (4.1%), where the percentages are of those energies' mean size.", "method": "Plane-wave PAW DFT in our DFT code. rev-vdW-DF2 made the structures and vibrations, from starts that learned potentials proposed, and r²SCAN+rVV10, optB88-vdW and RPBE are single points on those structures. optB88-vdW is close kin to rev-vdW-DF2, so their agreement shows little, and RPBE has no dispersion, so it binds large fragments too weakly. A star marks what is adsorbed. Each fragment is alone in its cell on a clean face, where a film that grows is crowded and rough. Energies are electronic, with no zero-point energy unless they say so. The slab is Hf24Si24, with its lowest 20 atoms held, in a cell of 1.07 nm² by 25 Å, with a dipole correction. Its k-mesh is 2×2 shifted for structures and 3×3 for energies, which are extrapolated from a Gaussian smearing of 0.2 eV. Each energy had a search for lower electronic states. rev-vdW-DF2's also tested for a magnet, and the other methods have spin only where it found one. Wavenumbers are with the slab held still, so by the reduced mass the stretch of a bond to one of its atoms is too low, by up to about half where that atom is much the lighter. Reactants and products are each at their lowest found, and apart, from runs that aren't among those timed here. Atoms count as bonded within 1.22 times the sum of their covalent radii plus 0.1 Å, and hollows of different stacking aren't told apart.", "search": "The learned potential PET-MAD began 36 scans and 80 guesses with the bonds half made, and refined the lowest. Another learned potential climbed from 32 copies of the lowest tops. DFT tried 2 of the lowest paths, and a lower one may exist. Moves between sites and conformers are taken to be faster than the step. One calculator jumped between all these structures, which is the likely cause of any warning on its trajectory's energy.", "known_errors": ["Against 15 barriers of small molecules on Ru, Rh, Ir and NiAl, derived from measurements (three are those of functionals that match molecular beams, one of them RPBE), the mean absolute error was 0.41 eV (46% of the mean size) in rev-vdW-DF2, 0.50 (55%) in r²SCAN+rVV10, 0.35 (39%) in optB88-vdW and 0.16 (18%) in RPBE. On average rev-vdW-DF2 put the 7 from the gas 0.56 eV (77%) too low, the 5 splittings on the surface 0.29 eV (31%) too low and the 3 recombinations 0.28 eV (22%) too high. In rev-vdW-DF2, 29 differences between them of over 0.2 eV (0.87 on average) were 58% off, and 86% had the right sign. So rev-vdW-DF2 missed our pass mark (0.2 eV and 25%, with differences under 50% off and 85% right in sign). RPBE met it. Trends between faces are barely tested. No measured case had a halogen, a precursor or a large ligand, or was on Mo or a silicide.", "In all 26 whole reactions that were checked against tabulated enthalpies (of metal halides, carbonyls and RuO₄), all four methods put the way from the gaseous precursor to the film too far uphill, by a mean 1.6 to 1.9 eV a molecule (47% to 57% of the mean size). Their spread doesn't show this error, and how it's shared among the steps is unknown.", "A random 162 steps were searched again on PET-MAD alone, about three times as hard and from another seed. In rev-vdW-DF2 its top was over 0.1 eV lower (about 14% of a typical barrier) in 24, and that much higher in 11. Only 10 of the lower ones were converged saddles that lead to the products, and those were at most 0.5 eV lower.", "As a test of the program alone, VASP made r²SCAN+rVV10 single points on the same structures for 1099 steps of smaller fragments without spin. Its barriers differed from our DFT code's by a mean 0.004 eV (0.6% of their mean size), and by at most 0.03."], "outcome": "The top is a saddle that was converged on DFT's forces, with a negative curvature along its mode. DFT relaxations from its two sides gave the structures before and after it. Those could stop at 0.05 eV/Å, so either may be a shelf and no true minimum. It's the highest point of a path of several stages, not all of which DFT followed.", "top_above_the_reactants_eV": {"r²SCAN+rVV10": 2.52, "optB88-vdW": 2.39, "RPBE": 2.02}, "reaction_energy_eV": {"rev-vdW-DF2": 1.6, "r²SCAN+rVV10": 1.7, "optB88-vdW": 1.63, "RPBE": 1.42, "range": "0.28 eV, 18% of their mean size (0.10 eV without RPBE)", "signs": "agree"}, "rates": {"about": "By transition-state theory, at kT/h over the highest in free energy of the top and the two sides, with no tunnelling, diffusion or count of equivalent paths. Where two fragments meet, a constant is per site, and is to be multiplied by both coverages. The adsorbate's atoms vibrate harmonically on a rigid slab, with imaginary modes and those under 50 cm⁻¹ raised to that, which understates the entropy of what is loosely bound.", "°C": [200, 300, 400], "forward": {"rev-vdW-DF2_zero_point_change_to_the_top_eV": 0.09, "rev-vdW-DF2_prefactor_over_the_top_at_300_°C_per_s": "3.7e+13", "log10_rate_constant_per_s": {"rev-vdW-DF2": [-12.5, -7.9, -4.7], "r²SCAN+rVV10": [-14.2, -9.4, -5.9], "optB88-vdW": [-12.8, -8.2, -4.9], "RPBE": [-9.0, -5.0, -2.2], "range": [5.2, 4.4, 3.7], "range_without_RPBE": [1.7, 1.5, 1.2]}}, "backward": {"rev-vdW-DF2_zero_point_change_to_the_top_eV": -0.05, "rev-vdW-DF2_prefactor_over_the_top_at_300_°C_per_s": "8.5e+12", "log10_rate_constant_per_s": {"rev-vdW-DF2": [5.4, 6.8, 7.7], "r²SCAN+rVV10": [4.7, 6.2, 7.2], "optB88-vdW": [5.4, 6.7, 7.7], "RPBE": [7.0, 8.1, 8.8], "range": [2.3, 1.9, 1.6], "range_without_RPBE": [0.7, 0.6, 0.5]}}}, "in_rev-vdW-DF2": {"apart": {"Hf(CH3O)*": "Hf to 4 Hf and 2 Si; O to 1 Hf", "H*": "H to 2 Hf", "Hf*": "Hf to 4 Hf and 2 Si", "CH3OH*": "O to 1 Hf"}, "along_the_path": {"before": {"eV_against_the_top_on_the_structures_mesh": -0.82, "parting_Hf1–O6_Å": 2.24, "forming_O6–H7_Å": 1.0, "bonded": "Hf to 4 Hf and 2 Si"}, "top": {"eV_against_the_top_on_the_structures_mesh": 0.0, "parting_Hf1–O6_Å": 4.13, "forming_O6–H7_Å": 0.98, "bonded": "Hf to 4 Hf and 2 Si"}, "after": {"eV_against_the_top_on_the_structures_mesh": -0.11, "parting_Hf1–O6_Å": 6.01, "forming_O6–H7_Å": 0.98, "bonded": "Hf to 4 Hf and 2 Si; C to 1 Hf; H to 1 Hf"}}, "at_the_top": {"bonds_to_the_slab_Å": {"Hf1–Si(s)": [2.49, 2.79], "Hf1–Hf(s)": [3.07, 3.08, 3.19, 3.67]}, "own_bonds_Å": {"C2–H3": 1.1, "C2–H4": 1.1, "C2–H5": 1.12, "C2–O6": 1.42, "O6–H7": 0.98}, "bader_charge_e": 0.39, "bader_charges_e": {"Hf1": 0.5, "C2": 0.51, "H3": 0.03, "H4": 0.0, "H5": -0.06, "O6": -1.09, "H7": 0.51}, "work_function_eV": {"clean": 4.4, "with_it": 4.02}, "d_band_centre_of_the_bonded_atoms_when_clean_eV": 1.42, "largest_move_of_a_slab_atom_Å": 0.44, "wavenumbers_cm-1": "36i 50 53 73 76 92 139 146 175 389 1019 1039 1126 1323 1381 1429 1436 2727 2920 3004 3404", "structure_Å": "Hf1 0.00 0.00 1.33; C2 -2.46 -4.49 2.81; H3 -2.74 -4.86 3.81; H4 -3.37 -4.12 2.31; H5 -2.07 -5.37 2.25; O6 -1.47 -3.49 2.97; H7 -0.99 -3.40 2.12; Si(s) -0.26 -0.20 -1.14; Hf(s) 2.11 1.05 -0.82; Hf(s) -1.76 -2.38 -0.85; Hf(s) -0.80 2.42 -0.39; Hf(s) 1.48 -2.08 -0.38; Si(s) -2.46 0.28 0.06"}}, "run_times": ["a search for a fragment's poses with the learned potential PET-MAD (54 atoms): 327 s on 16 vCPUs (AMD EPYC).", "a search for a step's saddles with the learned potential PET-MAD (55 atoms): 2,483 s on 16 vCPUs (Intel Xeon).", "rev-vdW-DF2 search for a saddle and its ends in our DFT code, with the learned potential PET-MAD choosing the steps (55 atoms): 896 s on 16 vCPUs (Intel Xeon).", "rev-vdW-DF2 relaxation of a slab in our DFT code (48 atoms): 69 s on 16 vCPUs (Intel Xeon).", "rev-vdW-DF2 single point on a slab in our DFT code, with a search for lower electronic states, 3 runs (48 to 55 atoms): 46 to 207 s each on 16 vCPUs (AMD EPYC).", "r²SCAN+rVV10 single point on a slab in our DFT code, with a search for lower electronic states, 2 runs (48 to 55 atoms): 94 to 140 s each on 16 vCPUs (AMD EPYC).", "optB88-vdW single point on a slab in our DFT code, with a search for lower electronic states, 2 runs (48 to 55 atoms): 55 to 105 s each on 16 vCPUs (AMD EPYC, Intel Xeon).", "RPBE single point on a slab in our DFT code, with a search for lower electronic states, 2 runs (48 to 55 atoms): 33 to 71 s each on 16 vCPUs (AMD EPYC, Intel Xeon).", "searches for saddles and their ends with a learned potential, and not DFT (55 atoms): 44 s on one shared H100.", "rev-vdW-DF2 force constants of an adsorbate by finite differences in our DFT code, 2 runs (55 atoms): 244 to 324 s each on 16 vCPUs (AMD EPYC)."]}